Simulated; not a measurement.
{"formula": "Mg3Ga4Al", "space_group": "Pmma", "property": "Bader charges", "method": {"name": "r²SCAN, with Bader's analysis of the density", "program": "our DFT code", "known_error": "In our tests on over 100 crystals, our DFT code's and VASP's mean charges of an element differed by 0.01 e in the median, and by about 0.3 e at most, in perchlorates, where our DFT code's match a calculation with all the electrons."}, "notes": ["A Bader charge is not an oxidation state: in a salt it's usually smaller, and in an alloy it also counts how the atoms share the space.", "Our own script averages the atoms' charges, and gives any maximum of the density on a bond between two like atoms of a non-metal or metalloid to those atoms.", "Electrons between the atoms, as in an electride, count as an atom's unless the density has a maximum there."], "structure": {"cell": {"a": 9.64, "b": 6.02, "c": 4.979}, "sites": [["Mg", "2a", 0, 0, 0], ["Mg", "2e", 0.25, 0, 0.3867], ["Mg", "2f", 0.25, 0.5, 0.361], ["Ga", "4h", 0, 0.261, 0.5], ["Ga", "4k", 0.25, 0.262, 0.8688], ["Al", "2b", 0, 0.5, 0]], "relaxed_in": "r²SCAN", "starting_structure": "a calculated one from the Alexandria database"}, "values": {"mean_charges_e": {"Mg": 1.53, "Ga": -1.22, "Al": 0.27}, "mean_basin_volumes_Å3": {"Mg": 6.6, "Ga": 26.9, "Al": 17.4}}, "ground_state": {"method": "r²SCAN", "program": "our DFT code", "energy_above_hull_meV_per_atom": 86, "magnetic_order": "none"}, "run_times": {"this_property": ["Our DFT code, r²SCAN single point with Bader charges (16 atoms, 320 k-points): 17 s on 16 vCPUs (AMD EPYC)."]}}